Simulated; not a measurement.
{"reaction": "Rh(EtCp)(CO)2 → Rh(EtCp)(CO) + CO", "what": "Loss of CO from dicarbonyl(ethylcyclopentadienyl)rhodium as a neutral molecule, in the gas", "ligands": {"EtCp": "ethylcyclopentadienyl", "CO": "carbonyl"}, "about": "Each species is calculated as one uncharged molecule in vacuum, in its lowest form found, whatever its form in a real solid, liquid or vapour. Molecules are chosen to fill series, and some have never been made.", "series": ["Loss of CO from Rh(CO)2Z as a neutral molecule, in the gas"], "method": {"program": "The DFT code, in Gaussian basis sets, with all electrons and scalar relativity (X2C).", "structures": "Shapes, conformers and spins were searched with the learned potential OrbMol-v2. The lowest few of each spin were then relaxed in PBE0-D3(BJ), which also gave the harmonic vibrations. That used x2c-TZVPPall on C and H, and the energies' basis on other atoms.", "energies": "Single points on those structures, each with a search for lower electronic states, in x2c-TZVPPall (quadruple zeta from K on) with added diffuse functions, and with no counterpoise correction. Open shells are unrestricted, and so is a singlet where that lowers it. Each species has the spin that is lowest in ωB97M-V, which is the main method. ωB97M(2) is a double hybrid. Its second-order term can fail badly for a partly filled d shell, above all in the first row.", "CCSD(T)": "On restricted Hartree–Fock orbitals, in x2c-TZVPPall, plus MP2's change on going to x2c-QZVPPall with added diffuse functions. Hf to Hg instead have cc-pwCVTZ-PP and cc-pwCVQZ-PP, with core potentials. The valence is correlated, with any shells just under it, and the rest is frozen. It isn't extrapolated to a complete basis.", "thermal_terms": "An ideal gas at 1 bar, of rigid rotors with PBE0-D3(BJ)'s unscaled harmonic vibrations. The entropy of modes under about 100 cm⁻¹ is damped by Grimme's formula. Only one conformer counts, so entropies and free energies of floppy molecules are rough. All the methods share these terms, and the spin–orbit shift.", "charges_and_bond_orders": "Intrinsic charges and spin populations come from the DFT code's own form of intrinsic atomic orbitals, and bond orders are Wiberg–Mayer indices in similar orbitals.", "spin_orbit_coupling": "Its shift is that of self-consistent two-component PBE0, in a triple-zeta basis with spin–orbit core potentials on heavy atoms. A light degenerate radical has its first-order lowering instead, and a free F, Cl or Br atom has its hydride's shift plus that lowering (an atom's from the DFT code's built-in PBE atom)."}, "check_against_measurements": "This reaction counts as unchecked, as the check had too few cases like it. On 25 measured binding enthalpies of neutral ligands (mostly CO on transition metals, and amines and ethers on group 13), ωB97M-V is off by a mean of 13 kJ/mol (12%), and misses the marks that were set beforehand.", "check_of_the_search": "Of 139 random reactions that were searched again, with 2.5 times the effort and other random starts, 0 of 263 species and 2 of 32 saddles came out over 4 kJ/mol lower. The largest fall in a barrier was 41 kJ/mol (13%). The reaction enthalpies moved by a mean of 0.1 kJ/mol (0.04%). That leaves out 1 whose repeat hadn't ended.", "doubts": ["Some of these results are doubtful; see the notes after them."], "products_less_reactants": {"enthalpy_at_298_K_kJ_per_mol": {"ωB97M-V": 207.2, "PBE0-D3(BJ)": 236.2, "r²SCAN-D4": 248.9, "ωB97M(2)": 231.2, "CCSD(T)": 222.5}, "agreement": "The 5 values agree on its sign. They span 42 kJ/mol, or 20% of ωB97M-V's.", "its_parts_kJ_per_mol": {"ωB97M-V electronic energy": 217.3, "spin–orbit shift": -0.8, "PBE0-D3(BJ) zero-point energy": -12.9, "heating to 298 K": 3.5}, "PBE0-D3(BJ)_entropy_at_298_K_J_per_mol_K": 157, "ωB97M-V_Gibbs_energy_at_1_bar_kJ_per_mol": {"298 K": 160, "500 K": 127, "700 K": 95}, "D3(BJ)_dispersion's_part_of_PBE0's_value_kJ_per_mol": 8.0}, "the_broken_bond_in_PBE0-D3(BJ)": {"ligand": "CO", "distances_Å": {"Rh–C": 1.848}, "bond_order": 1.02, "relaxed_force_constant_N_per_m": 333, "ligand's_intrinsic_charge_e": -0.09, "ligand's_Bader_charge_e": -0.15, "electronic_energy_to_part_the_unrelaxed_fragments_kJ_per_mol": 254, "their_relaxation_afterwards_kJ_per_mol": {"the rest": -6, "the ligand": -2}}, "ceilings_on_the_rate": {"method": "A rough ceiling, as no path was searched: the equilibrium constant, times the rate at which the two products would rejoin if every collision of hard spheres 5 Å across did so, and at most kT/h. A barrier to rejoining, a change of spin or the need to line up makes the real rate lower, perhaps by powers of ten. It's the forward rate alone, in the high-pressure limit, so a small molecule at a reactor's pressure can be far slower, and a surface far faster. The rates aren't checked against measurements, and an error of 10 kJ/mol changes one 8-fold at 300 °C. The methods share their entropies, whose error can be tenfold too, and isn't in the spread.", "200 °C": {"log10_of_the_rate_per_s": {"ωB97M-V": -4.7, "PBE0-D3(BJ)": -7.9, "r²SCAN-D4": -9.3, "ωB97M(2)": -7.3, "CCSD(T)": -6.4}, "spread_across_methods_in_powers_of_ten": 4.6, "in_ωB97M-V": {"set_by": "the products' parting", "ΔH_kJ_per_mol": 207, "log10_of_the_prefactor_of_exp(−ΔH/RT)_per_s": 18.2}}, "300 °C": {"log10_of_the_rate_per_s": {"ωB97M-V": -0.7, "PBE0-D3(BJ)": -3.3, "r²SCAN-D4": -4.5, "ωB97M(2)": -2.9, "CCSD(T)": -2.1}, "spread_across_methods_in_powers_of_ten": 3.8, "in_ωB97M-V": {"set_by": "the products' parting", "ΔH_kJ_per_mol": 206, "log10_of_the_prefactor_of_exp(−ΔH/RT)_per_s": 18.1}}, "400 °C": {"log10_of_the_rate_per_s": {"ωB97M-V": 2.1, "PBE0-D3(BJ)": -0.1, "r²SCAN-D4": -1.1, "ωB97M(2)": 0.3, "CCSD(T)": 0.9}, "spread_across_methods_in_powers_of_ten": 3.2, "in_ωB97M-V": {"set_by": "the products' parting", "ΔH_kJ_per_mol": 205, "log10_of_the_prefactor_of_exp(−ΔH/RT)_per_s": 18.0}}}, "species": [{"species": "Rh(EtCp)(CO)2", "name": "dicarbonyl(ethylcyclopentadienyl)rhodium", "formula": "C9H9O2Rh", "spin": "singlet", "spins_tried": ["singlet", "triplet"], "starts_relaxed": {"by the learned potential": 38, "by DFT, until clearly higher": 5}, "in_PBE0-D3(BJ)": {"bonds_to_the_centre": [{"ligand": "EtCp", "count": 1, "binds": "by 5 of its 5 possible donor atoms", "distances_Å": {"Rh–C": [2.225, 2.258, 2.278, 2.282, 2.285]}, "sum_of_those_bonds'_orders": 0.95, "ligand's_intrinsic_charge_e": -0.35}, {"ligand": "CO", "count": 2, "distances_Å": {"Rh–C": 1.846}, "bond_order": 1.02, "relaxed_force_constant_N_per_m": 336, "ligand's_intrinsic_charge_e": -0.1}], "angles_degrees": {"C–Rh–C": [89], "C–Rh–EtCp": [135, 136]}, "centre's_charge_e": {"intrinsic": 0.54, "Bader": 0.47}, "dipole_moment_D": 3.12, "highest_filled_level_eV": -5.93, "orbital_gap_eV": 4.93, "zero_point_energy_kJ_per_mol": 414.0, "entropy_at_298_K_J_per_mol_K": 464, "strongest_harmonic_infrared_bands_[cm⁻¹,km/mol]": [[524, 51], [823, 55], [2079, 880], [2139, 901], [3132, 47]], "atoms_Å": "Rh 0.000 0.000 0.000; C 1.106 -0.710 1.860; C 1.057 -1.782 0.898; C 2.254 -2.473 0.328; C 2.041 -3.086 -1.045; C -0.303 -2.144 0.731; C -1.083 -1.240 1.496; C -0.203 -0.388 2.240; H 2.010 -0.239 2.214; H 2.556 -3.255 1.034; H 3.085 -1.764 0.296; H 2.952 -3.572 -1.396; H 1.757 -2.323 -1.772; H 1.252 -3.839 -1.028; H -0.683 -2.927 0.095; H -2.160 -1.241 1.566; H -0.500 0.382 2.933; C 1.168 0.624 -1.287; O 1.893 1.002 -2.084; C -1.305 1.103 -0.703; O -2.112 1.782 -1.142"}}, {"species": "Rh(EtCp)(CO)", "name": "carbonyl(ethylcyclopentadienyl)rhodium", "formula": "C8H9ORh", "spin": "singlet", "spins_tried": ["singlet", "triplet"], "electronic_energies_of_other_low_spins_over_this_one_kJ_per_mol": {"triplet": {"ωB97M-V": 12.7, "PBE0-D3(BJ)": 6.7, "r²SCAN-D4": 4.4, "ωB97M(2)": 20.6}}, "starts_relaxed": {"by the learned potential": 98, "by DFT, until clearly higher": 6}, "in_PBE0-D3(BJ)": {"bonds_to_the_centre": [{"ligand": "EtCp", "count": 1, "binds": "by 5 of its 5 possible donor atoms", "distances_Å": {"Rh–C": [2.126, 2.237, 2.261, 2.285, 2.309]}, "sum_of_those_bonds'_orders": 1.36, "ligand's_intrinsic_charge_e": -0.3}, {"ligand": "CO", "count": 1, "distances_Å": {"Rh–C": 1.828}, "bond_order": 1.17, "relaxed_force_constant_N_per_m": 325, "ligand's_intrinsic_charge_e": -0.17}], "angles_degrees": {"C–Rh–EtCp": [138]}, "centre's_charge_e": {"intrinsic": 0.47, "Bader": 0.38}, "dipole_moment_D": 2.33, "highest_filled_level_eV": -5.25, "orbital_gap_eV": 2.78, "zero_point_energy_kJ_per_mol": 387.7, "entropy_at_298_K_J_per_mol_K": 424, "strongest_harmonic_infrared_bands_[cm⁻¹,km/mol]": [[801, 56], [2054, 992], [3057, 19], [3130, 23], [3139, 18]], "atoms_Å": "Rh 0.000 0.000 0.000; C -0.068 -1.247 1.856; C -0.130 -2.027 0.630; C -1.234 -2.971 0.285; C -1.337 -3.326 -1.187; C 1.159 -1.941 -0.005; C 1.915 -1.014 0.726; C 1.173 -0.613 1.891; H -0.856 -1.175 2.589; H -1.076 -3.885 0.870; H -2.178 -2.548 0.638; H -1.502 -2.435 -1.794; H -2.165 -4.014 -1.359; H -0.427 -3.811 -1.546; H 1.464 -2.455 -0.902; H 2.907 -0.672 0.474; H 1.517 0.078 2.646; C -1.573 0.267 -0.893; O -2.563 0.426 -1.455"}}, {"species": "CO", "name": "carbon monoxide", "formula": "CO", "smiles": "[C-]#[O+]", "spin": "singlet"}], "notes_on_the_results": {"doubts": ["The DFT code warned of Rh(EtCp)(CO) in r²SCAN-D4 (changed spin), so that method's value is less sure.", "In ωB97M-V the triplet of Rh(EtCp)(CO) is only 13 kJ/mol higher, which is too little to be sure of its spin."]}, "run_times": ["search over shapes, conformers and spins, with the learned potential OrbMol-v2, 3 runs (2 to 21 atoms): 11 to 201 s each on 4 vCPUs (AMD EPYC, Intel Xeon).", "PBE0-D3(BJ) relaxations and vibrations, in the DFT code, 2 runs (19 to 21 atoms): 1,231 to 1,887 s each on 8 vCPUs (AMD EPYC).", "single points in four functionals, with PBE0's charges and bond orders, in the DFT code, 3 runs (19 to 21 atoms): 198 to 511 s each on 8 vCPUs (AMD EPYC).", "PBE0-D3(BJ) relaxations and vibrations, in the DFT code (2 atoms): 6 s on 4 vCPUs (AMD EPYC).", "single points in four functionals, with PBE0's charges and bond orders, in the DFT code (2 atoms): 9 s on 4 vCPUs (AMD EPYC).", "PBE0 single points without and with spin–orbit coupling, in the DFT code, 2 runs (19 to 21 atoms): 24 to 154 s each on 8 vCPUs (AMD EPYC).", "CCSD(T) in a triple-zeta basis, and MP2 in a quadruple-zeta one, in the DFT code (21 atoms): 33 s on one H200.", "CCSD(T) in a triple-zeta basis, and MP2 in a quadruple-zeta one, in the DFT code (19 atoms): 473 s on 32 vCPUs (AMD EPYC).", "PBE0 single points without and with spin–orbit coupling, in the DFT code (2 atoms): 3 s on 4 vCPUs (AMD EPYC).", "CCSD(T) in a triple-zeta basis, and MP2 in a quadruple-zeta one, in the DFT code (2 atoms): 3 s on 4 vCPUs (AMD EPYC).", "PBE0-D3(BJ) single points of the two unrelaxed fragments, in the DFT code (19 atoms): 48 s on 8 vCPUs (AMD EPYC)."]}